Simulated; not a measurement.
{"formula": "SrCaAs2", "space_group": "P-62m", "property": "orbital make-up of the electronic states", "method": {"name": "r²SCAN+rVV10, with Löwdin's projections of the states", "program": "our DFT code", "known_error": "In our tests on 61 crystals, our DFT code and VASP agreed within 0.05 eV on a centre and 1 point on a share nine times in ten, but another choice of orbitals often changes a share by 10 to 60% of itself, and typically moves a centre by 0.1 eV, or by 0.3 for an early metal's d and 0.7 for a metal's p."}, "notes": ["Our DFT code projects the states on free atoms' orbitals, made orthogonal by Löwdin's method, and our own script averages over energy, so counts and shares are approximate.", "A shell's centre is the mean energy of the middle 80% of its filled states, over all its element's atoms, and its marks are the means around their 10% and 90% points. Its count includes its share of the bonds, so a formally empty shell has one too.", "Energies are from the valence-band top, and states are counted down to −17 eV. A shell may have gaps between its marks, so its centre is a mean and needn't be a level. Weight in a distant band can pull a mark far out, and the centre too.", "The shares of the highest filled and the lowest empty state are means over any states that are degenerate with them. Those within 0.3 eV can differ, since a flatter band nearby can outweigh that state.", "The rest of the states lies in shells that aren't named, such as most elements' outer s, or in no orbital, as between the atoms. Most metals' empty p shells aren't projected on, so their neighbours' counts and shares take in part of that weight.", "The empty d shells of Sr and Ca are projected on for the shares, and not for the counts.", "The d shells of Sr and Ca are wide enough to take in part of the neighbours' states, so their weight in the filled states can be too high."], "caution": "The crystal's structure or ground state is in some doubt; see the notes after the results.", "values": {"filled_shells": {"As 4s": {"electrons_per_atom": 1.7, "centre_eV": -10.27, "lower_mark_eV": -11.7, "upper_mark_eV": -8.0}, "As 4p": {"electrons_per_atom": 4.5, "centre_eV": -2.16, "lower_mark_eV": -4.0, "upper_mark_eV": -0.8}}, "shares_within_0.3_eV_of_the_valence_band_top_percent": {"As 4p": 77, "Sr 4d": 11, "Ca 3d": 11, "the rest": 1}, "shares_within_0.3_eV_of_the_conduction_band_bottom_percent": {"As 4p": 55, "Ca 3d": 16, "Sr 4d": 11, "As 4s": 11, "the rest": 6}, "shares_of_the_highest_filled_state_percent": {"As 4p": 81, "Ca 3d": 9, "Sr 4d": 9, "the rest": 1}, "shares_of_the_lowest_empty_state_percent": {"As 4p": 49, "Sr 4d": 18, "As 4s": 16, "Ca 3d": 11, "the rest": 7}}, "structure": {"cell": {"a": 8.027, "c": 6.083}, "sites": [["Sr", "3f", 0.3544, 0, 0], ["Ca", "3g", 0.6856, 0, 0.5], ["As", "2e", 0, 0, 0.2118], ["As", "4h", "1/3", "2/3", 0.2946]], "relaxed_in": "r²SCAN+rVV10", "starting_structure": "a calculated one, made by putting other elements into a structure from the Materials Project or the Crystallography Open Database and relaxing it with the learned potential PET-OMat"}, "ground_state": {"method": "r²SCAN+rVV10", "program": "our DFT code", "energy_above_hull_meV_per_atom": 9, "magnetic_order": "none"}, "notes_on_the_results": {"notes": ["The remaining notes are on the crystal's structure and ground state.", "The crystal lies 9 meV per atom above another structure of this formula, one from our own calculations in space group P6_3/mmc.", "In r²SCAN+rVV10, a gap as narrow as this crystal's is often half the real one, or less."]}, "run_times": {"this_property": ["Our DFT code, r²SCAN+rVV10 single point with density of states, 2 runs (12 atoms, 5×5×5 k-mesh, 576-point k-mesh for the density of states): 33 to 37 s each on 16 vCPUs (AMD EPYC).", "Of these, the runs added for the analysis of the shells (methods run: r²SCAN+rVV10) used 9.9 vCPU-minutes.", "Of these, the runs added for the analysis of the band edges (methods run: r²SCAN+rVV10) used 8.8 vCPU-minutes.", "A calculation may also rest on runs that weren't added for it."]}}